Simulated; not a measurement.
{"formula": "Y2MgPt2", "space_group": "P4/mbm", "property": "relaxed structure and formation energy", "method": {"name": "r²SCAN", "program": "our DFT code", "known_error": "On alloys and other crystals with few anions or none in our tests, it missed measured formation enthalpies by 0.05 eV per atom and volumes by 1.5% on average. Its competing phases and elements may have used any of our builds. Put on one zero, their energies agreed within 0.13 meV per atom in nine of ten, but about one magnetic run in fifty ended in another state."}, "notes": ["A learned potential took the relaxation's first steps, and DFT finished it. No distortion of lower symmetry was looked for, except any that an order of spins or orbitals brings, so the crystal may be unstable against one.", "The values with spin–orbit coupling rest on a further run, with no atom moved. All the others leave it out. In our tests on six compounds, our DFT code and VASP differed by 0.01 eV per atom on average in the coupling's effect on the formation energy.", "The hull is built from a list of measured and predicted phases of these elements, in the same method. Most of those were relaxed by a learned potential and then loosely by DFT, which in a few left the potential's cell as it was.", "In our tests the cohesive energies of 22 transition metals missed by 0.4 eV per atom on average, and a compound carries its elements' errors in proportion.", "The states at the Fermi level are averaged over about 0.1 eV.", "The formation energy is relative to hcp Y (ferromagnetic in r²SCAN, unlike the real metal; the moments lower that metal by about 40 meV per Y atom), hcp Mg and fcc Pt.", "Our list of phases has no other structure of this formula, so none was compared."], "structure": {"cell": {"a": 7.606, "c": 3.812}, "sites": [["Y", "4g", 0.1648, 0.6648, 0], ["Mg", "2b", 0, 0, 0.5], ["Pt", "4h", 0.363, 0.863, 0.5]], "relaxed_in": "r²SCAN", "before_relaxation": {"source": "a calculated one from the Open Quantum Materials Database", "space_group": "P4/mbm", "cell": {"a": 7.59, "c": 3.855}, "sites": [["Y", "4g", 0.165, 0.665, 0], ["Mg", "2b", 0, 0, 0.5], ["Pt", "4h", 0.3629, 0.8629, 0.5]]}}, "values": {"formation_energy_eV_per_atom": -1.108, "energy_above_hull_meV_per_atom": 42, "cohesive_energy_eV_per_atom": 5.37, "band_gap_eV": 0.0, "states_at_fermi_level_per_eV_per_atom": 0.63, "unenhanced_sommerfeld_coefficient_mJ_per_K2_per_mol_of_atoms": 1.49, "density_g_per_cm3": 8.92, "volume_Å3_per_atom": 22.05, "magnetic_order": "none", "formation_energy_with_spin_orbit_eV_per_atom": -1.081, "band_gap_with_spin_orbit_eV": 0.0, "states_at_fermi_level_with_spin_orbit_per_eV_per_atom": 0.61, "dimensions_of_bonding": 3, "is_polar": false, "nearest_neighbours_Å": {"Y–Pt": 2.86, "Mg–Pt": 2.95}, "neighbours": {"Y": "6 Pt (2 at 2.86 and 4 at 2.99 Å), 4 Mg at 3.42 Å and 1 Y at 3.54 Å", "Mg": "4 Pt at 2.95 Å and 8 Y at 3.42 Å", "Pt": "6 Y (2 at 2.86 and 4 at 2.99 Å), 1 Pt at 2.95 Å and 2 Mg at 2.95 Å"}, "shortest_distances_of_other_pairs_Å": {"Mg–Mg": 3.81}, "lowest_mixture_of_other_formulas": [{"formula": "YMgPt", "space_group": "Pnma", "share_of_atoms": 0.6, "formation_energy_eV_per_atom": -1.016, "structure_is_from": "our own calculations"}, {"formula": "YPt", "space_group": "Pnma", "share_of_atoms": 0.4, "formation_energy_eV_per_atom": -1.351, "structure_is_from": "the Materials Project"}], "energy_above_that_mixture_meV_per_atom": 42}, "notes_on_the_results": {"notes": ["The relaxed crystal is itself among the listed phases, one built by analogy with a form of Y₂MgNi₂.", "No lower state came from starting with parallel or opposed spins."]}, "run_times": {"relaxation_and_ground_state": ["The learned potential PET-MAD, first guess at the structure, which DFT may not use (10 atoms): 16 s on 4 vCPUs (AMD EPYC).", "Our DFT code, r²SCAN single point, 9 runs (10 atoms): from 7 s (160 k-points, light settings) to 31 s (160 k-points, spin-polarised, light settings) on 4 vCPUs (AMD EPYC), summing to 2.6 min.", "Our DFT code, r²SCAN single point, 3 runs (20 atoms, 96 k-points, spin-polarised, light settings): 10 to 15 s each on 16 vCPUs (AMD EPYC), summing to 37 s.", "Our DFT code, r²SCAN relaxation (10 atoms, 160 k-points, 6 steps): 25 s on 4 vCPUs (AMD EPYC).", "Our DFT code, r²SCAN relaxation (10 atoms, 400 k-points, 4 steps): 11 s on 16 vCPUs (AMD EPYC).", "Our DFT code, r²SCAN single point with band energies (10 atoms, 192 k-points, bands at 106 k-points): 8 s on 16 vCPUs (AMD EPYC).", "Our DFT code, r²SCAN single point with density of states (10 atoms, 108 k-points, 864-point k-mesh for the density of states): 21 s on 4 vCPUs (AMD EPYC).", "Our DFT code, r²SCAN+SOC single point with density of states (10 atoms, 108 k-points, 864-point k-mesh for the density of states): 25 s on 16 vCPUs (AMD EPYC).", "Together these used 36 vCPU-minutes."]}}